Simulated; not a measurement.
{"formula": "YAuSi3", "space_group": "P2/m", "property": "Mössbauer parameters", "of": {"nucleus": "197Au"}, "method": {"name": "r²SCAN", "program": "dft", "known_error": "Those of linear gold(I) were 11 to 38% too small, and those of square-planar gold(III) up to 1.9 mm/s off, most of all where the measured one is near zero."}, "notes": ["Spin–orbit coupling is left out, which can move the gradients at and beside Au. In our tests it moved some heavy elements' by next to nothing, and Bi's in Bi₂Se₃ by over half.", "The line was fitted to shifts from −1.47 to +2.45 mm/s, so one outside that range may be further off."], "structure": {"cell": {"a": 4.328, "b": 3.948, "c": 11.053, "beta": 98.7}, "sites": [["Y", "2m", 0.1964, 0, 0.347], ["Au", "2n", 0.3147, 0.5, 0.7708], ["Si", "2m", 0.432, 0, 0.0986], ["Si", "2n", 0.1019, 0.5, 0.1062], ["Si", "2n", 0.2716, 0.5, 0.5494]], "relaxed_in": "r²SCAN", "starting_structure": "a calculated one from the Alexandria database"}, "values": {"sites": {"Au": {"isomer_shift_mm_per_s": null, "quadrupole_splitting_mm_per_s": -1.89, "Vzz_1e21_V_per_m2": -17.8, "asymmetry": 0.09, "Vzz_axis": "at 15° to its shortest bond (to Si)"}}}, "ground_state": {"method": "r²SCAN", "program": "dft", "energy_above_hull_meV_per_atom": 97, "magnetic_order": "none"}, "notes_on_the_results": {"notes": ["The parameters are for atoms at rest. Velocities are for the γ ray of 77.3 keV. The splitting has the sign of eQVzz, for the ground level's tabulated quadrupole moment Q of +547 mb (Stone, IAEA, INDC(NDS)-0833, 2021).", "At Au the isomer shift comes out as +3.80 mm/s.", "By Löwdin's projections in the DFT code, Au's d orbitals hold 9.51 electrons, and dxy + dx²−y² − (dxz + dyz)/2 − dz² is +0.04, with z along the axis of Vzz. These counts move charge from anions to cations, so they compare only between sites with like neighbours, and to about 0.03 electron. A positive imbalance makes Vzz more positive, but uneven p orbitals, which aren't counted, often outweigh it.", "The isomer shift is against a source in Pt, from the density at the nucleus by a straight line that is fitted to the measured shifts of 12 sites. It misses those by nearly a fifth of their range, so the shift isn't given as a value."]}, "run_times": {"this_property": ["r²SCAN single point with electric field gradients (10 atoms, 2,160 k-points): 72 s on 16 vCPUs (Intel Xeon).", "r²SCAN single point with electric field gradients on a coarser k-mesh as a check (10 atoms, 1,080 k-points): 97 s on 4 vCPUs (Intel Xeon).", "r²SCAN single point (10 atoms, 480 k-points): 9 s on 16 vCPUs (AMD EPYC).", "Together these used 28 vCPU-minutes."]}}